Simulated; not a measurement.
{"formula": "Sr3Ca4Mg", "space_group": "P4/mmm", "property": "relaxed structure and formation energy", "method": {"name": "r²SCAN", "program": "dft", "known_error": "On alloys and other crystals with few anions or none in our tests, it missed measured formation enthalpies by 0.05 eV per atom and volumes by 1.5% on average. Its competing phases and elements may have used any of our builds. Put on one zero, their energies agreed within 0.13 meV per atom in nine of ten, but about one magnetic run in fifty ended in another state."}, "notes": ["A learned potential took the relaxation's first steps, and DFT finished it. No distortion of lower symmetry was looked for, except any that an order of spins or orbitals brings, so the crystal may be unstable against one.", "The hull is built from a list of measured and predicted phases of these elements, in the same method. Most of those were relaxed by a learned potential and then loosely by DFT, which in a few left the potential's cell as it was.", "The states at the Fermi level are averaged over about 0.1 eV.", "A label such as Sr1 counts that element's sites, in the structure's order.", "The formation energy is relative to fcc Sr (ferromagnetic in r²SCAN, unlike the real metal; the moments lower that metal by about 8 meV per Sr atom), fcc Ca and hcp Mg.", "Our list of phases has no other structure of this formula, so none was compared."], "structure": {"cell": {"a": 4.12, "c": 21.231}, "sites": [["Sr", "1a", 0, 0, 0], ["Sr", "2g", 0, 0, 0.2745], ["Ca", "2h", 0.5, 0.5, 0.1369], ["Ca", "2h", 0.5, 0.5, 0.4111], ["Mg", "1b", 0, 0, 0.5]], "relaxed_in": "r²SCAN", "before_relaxation": {"source": "a calculated one from the Alexandria database", "space_group": "P4/mmm", "cell": {"a": 4.077, "c": 21.14}, "sites": [["Sr", "1a", 0, 0, 0], ["Sr", "2g", 0, 0, 0.2732], ["Ca", "2h", 0.5, 0.5, 0.1362], ["Ca", "2h", 0.5, 0.5, 0.4098], ["Mg", "1b", 0, 0, 0.5]]}}, "values": {"formation_energy_eV_per_atom": 0.002, "energy_above_hull_meV_per_atom": 33, "cohesive_energy_eV_per_atom": 1.93, "band_gap_eV": 0.0, "states_at_fermi_level_per_eV_per_atom": 1.13, "unenhanced_sommerfeld_coefficient_mJ_per_K2_per_mol_of_atoms": 2.67, "density_g_per_cm3": 2.06, "volume_Å3_per_atom": 45.04, "magnetic_order": "none", "dimensions_of_bonding": 3, "is_polar": false, "nearest_neighbours_Å": {"Ca–Mg": 3.47, "Sr–Ca": 4.11}, "neighbours": {"Sr1": "8 Ca at 4.12 Å and 4 Sr at 4.12 Å [cuboctahedron]", "Sr2": "8 Ca (4 at 4.11 and 4 at 4.12 Å) and 4 Sr at 4.12 Å [cuboctahedron]", "Ca1": "8 Sr at 4.12 Å and 4 Ca at 4.12 Å [cuboctahedron]", "Ca2": "4 Mg at 3.47 Å, 5 Ca (1 at 3.77 and 4 at 4.12 Å) and 4 Sr at 4.11 Å", "Mg": "8 Ca at 3.47 Å [cube]"}, "lowest_mixture_of_other_formulas": [{"formula": "Sr2Ca", "space_group": "P-3m1", "share_of_atoms": 0.562, "formation_energy_eV_per_atom": -0.01, "structure_is_from": "our own calculations"}, {"formula": "Ca", "share_of_atoms": 0.25}, {"formula": "CaMg2", "space_group": "P6_3/mmc", "share_of_atoms": 0.188, "formation_energy_eV_per_atom": -0.131, "structure_is_from": "the Materials Project"}], "energy_above_that_mixture_meV_per_atom": 33}, "notes_on_the_results": {"notes": ["The relaxed crystal is itself among the listed phases, one from Alexandria.", "No lower state came from starting with parallel or opposed spins."]}, "run_times": {"relaxation_and_ground_state": ["The learned potential PET-MAD, first guess at the structure, which DFT may not use (8 atoms): 13 s on 4 vCPUs (Intel Xeon).", "r²SCAN single point, 11 runs: from 10 s (8 atoms, 98 k-points, light settings) to 38 s (16 atoms, 50 k-points, spin-polarised, light settings) on 4 vCPUs (AMD EPYC), summing to 3.7 min.", "r²SCAN single point, 2 runs (16 atoms, spin-polarised, light settings): 25 s (72 k-points) and 53 s (64 k-points) on 16 vCPUs (AMD EPYC).", "r²SCAN relaxation (8 atoms, 100 k-points, 5 steps): 29 s on 4 vCPUs (AMD EPYC).", "r²SCAN relaxation (8 atoms, 288 k-points, 5 steps): 16 s on 16 vCPUs (AMD EPYC).", "r²SCAN single point with band energies (8 atoms, 128 k-points, bands at 77 k-points): 9 s on 16 vCPUs (AMD EPYC).", "Together these used 45 vCPU-minutes."]}}